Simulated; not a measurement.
{"formula": "Y2FeCo2", "space_group": "Immm", "property": "electric field gradients and quadrupole couplings", "method": {"name": "r²SCAN", "program": "dft", "known_error": "In our tests on 74 crystals, none a known magnet or with a U, 83 quadrupole couplings lay typically 10% from the measured ones, but small ones can be far off, and in four salts with nearly degenerate d orbitals Fe's Mössbauer splittings were mostly 1.6 to 3 times too large."}, "notes": ["The gradients are for atoms at rest. Vzz is the tensor's principal value of largest size. A coupling is the size of eQVzz/h, for the isotope's tabulated quadrupole moment Q (Stone, IAEA, INDC(NDS)-0833, 2021).", "The gradients are those of the magnetic state, whose order, uneven filling of the orbitals or slight distortion can give a site a gradient or an asymmetry that the structure's symmetry forbids. Where it makes a site's atoms differ, the largest is given. An NQR line leaves out the hyperfine field of that order, which would split it.", "The remaining notes are on the crystal's structure and ground state.", "r²SCAN puts the magnetic metals Cr, Fe and Co too low in energy beside many of their compounds, so one that has been made can seem unstable, most of all where that element is among its competing phases.", "r²SCAN can give a metal moments that are too large, or that the real one lacks, and can choose the wrong order."], "caution": "Some of these results are doubtful; see the notes after them.", "values": {"sites": {"Y": {"Vzz_1e21_V_per_m2": -5.84, "asymmetry": 0.97}, "Fe": {"Vzz_1e21_V_per_m2": 6.0, "asymmetry": 0.57}, "Co": {"Vzz_1e21_V_per_m2": 4.66, "asymmetry": 0.05, "Vzz_axis": "along c", "isotope": "59Co", "quadrupole_coupling_size_MHz": 47.3, "highest_NQR_line_MHz": 10.1}}}, "structure": {"cell": {"a": 4.019, "b": 5.198, "c": 8.656}, "sites": [["Y", "4i", 0, 0, 0.2995], ["Fe", "2b", 0, 0.5, 0.5], ["Co", "4g", 0, 0.2677, 0]], "relaxed_in": "r²SCAN", "starting_structure": "a calculated one from the Alexandria database"}, "ground_state": {"method": "r²SCAN", "program": "dft", "energy_above_hull_meV_per_atom": 56, "magnetic_order": "antiferromagnetic"}, "notes_on_the_results": {"notes": ["By Löwdin's projections, Co's d orbitals hold 7.85 electrons, and dxy + dx²−y² − (dxz + dyz)/2 − dz² is −0.02, with z along the axis of Vzz. These counts move charge from anions to cations, so they compare only between sites with like neighbours, and to about 0.03 electron. A positive imbalance makes Vzz more positive, but uneven p orbitals, which aren't counted, often outweigh it.", "At Y and Fe, a coarser mesh of k-points may change the gradient by up to a quarter, or by 0.04 × 10²¹ V/m² where it is small.", "Where the asymmetry is near 1, Vzz's sign and axis say little."]}, "run_times": {"this_property": ["r²SCAN single point with electric field gradients, 2 runs (10 atoms, spin-polarised): 41 s (960 k-points) and 58 s (2,156 k-points) on 16 vCPUs (AMD EPYC).", "r²SCAN single point (10 atoms, 480 k-points, spin-polarised): 22 s on 16 vCPUs (AMD EPYC).", "Together these used 32 vCPU-minutes."]}}